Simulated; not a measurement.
{"formula": "Ba2YbReO6", "space_group": "Fm-3m", "property": "surface energy and work function", "of": {"face": "(1 1 1)", "termination": "half a plane of Yb, with BaO3 at 1.26 Å beneath it as cut"}, "method": {"name": "r²SCAN on a slab", "program": "dft", "known_error": "In our r²SCAN tests on four faces of Fe and Ni, work functions were 0.25 to 1.0 eV too low, and Fe's mean surface energy matched measurement; other magnets' are untested."}, "notes": ["The slab was started in the crystal's magnetic order, and no other was tried at the face.", "Its f electrons can settle in other orbitals than the crystal's, which isn't checked directly. In our tests that moved a metal's surface energy by about 0.1 J/m², and made an oxide's far too high.", "The surface stress is rough: in our test on one face of a metal, it went from 0.8 to 1.9 N/m with the mesh and the thickness.", "The moments are sizes, for each element's outermost atoms, however deep those lie. Each is within a sphere whose radius is about 0.4 of its atom's shortest bond, so a change in that bond at the face changes the value by that alone.", "The cut leaves half of one plane on each side, and a face that ends in a whole plane can have very different values.", "The cut breaks 19.9 Ba–O (2.94 to 2.96 Å) and 10.0 Yb–O (2.22 Å) bonds per nm², for the two new faces together.", "The slab is bare and stoichiometric. A learned potential (PET-OMat) chose its cut and starting positions, from which r²SCAN relaxed it. A reconstruction may have been missed, and no other thickness was tried.", "The values leave out spin–orbit coupling.", "The remaining notes are on the crystal's structure and ground state.", "r²SCAN binds trivalent Yb too weakly, by about 0.6 eV for each Yb atom beyond its usual error, and divalent YbCl₂ by 0.4, in our tests against measurement. It also puts Yb's filled 4f levels too high, which narrows the gap of a compound of divalent Yb or closes it.", "r²SCAN can give a metal moments that are too large, or that the real one lacks, and can choose the wrong order."], "caution": "Some of these results are doubtful; see the notes after them.", "values": {"surface_energy_J_per_m2": 1.28, "work_function_eV": 2.27, "tensile_surface_stress_averaged_over_directions_N_per_m": 0.8, "outer_atoms_move_out_from_slab_middle_A": {"Yb": -0.13}, "moment_within_spheres_of_topmost_atoms_μB": {"Yb": 0.28, "Re": 0.41}, "their_moment_within_spheres_in_the_crystal_μB": {"Yb": 0.62, "Re": 0.68}}, "structure": {"cell": {"a": 8.34}, "sites": [["Ba", "8c", 0.25, 0.25, 0.25], ["Yb", "4a", 0, 0, 0], ["Re", "4b", 0.5, 0.5, 0.5], ["O", "24e", 0.2663, 0, 0]], "relaxed_in": "r²SCAN", "starting_structure": "a calculated one from the Materials Project", "slab": {"atoms": 60, "thickness_A": 14.4, "surface_cell": {"a": 5.88, "b": 10.24, "gamma": 90.0}}}, "ground_state": {"method": "r²SCAN", "program": "dft", "energy_above_hull_meV_per_atom": 0, "magnetic_order": "antiferromagnetic", "kind_of_order_is_decided_in_this_method": false}, "notes_on_the_results": {"notes": ["Those differ slightly, which adds to the error of any difference between the runs, and can by itself fail a check.", "Another cut of this face gives 1.25 J/m², as the mean of its two sides.", "The remaining notes are on the crystal's structure and ground state.", "The magnetic order is undecided, since the lowest states are too close to rank with confidence.", "In its magnetic order, a distortion strains the crystal by up to 0.5% and shifts atoms by up to 0.02 Å, which is averaged out in the structure that is given.", "With an open 4f shell on Yb, the crystal may really have a gap: in our tests r²SCAN left none in NaYbS₂, to which HSE06 gave 2.2 eV.", "The ground state leaves out spin–orbit coupling, which is strong on Re, and can change or remove the moments, and with them the order and any gap.", "A further run with spin–orbit coupling ended with markedly other moments than the ground state's, which may or may not be the coupling's doing."]}, "run_times": {"this_property": ["The learned potential PET-OMat, first guess at the structure, which DFT may not use (20 atoms): 10 s on 4 vCPUs (AMD EPYC).", "The learned potential PET-OMat, screening and relaxations of candidate slabs, 4 runs: from 1.7 min (at most 96 atoms, 1 face) to 4.5 min (at most 96 atoms, 5 faces) on 16 vCPUs (AMD EPYC), summing to 11 min.", "r²SCAN relaxation in a fixed cell, with its SCF unconverged, 2 runs (40 atoms, spin-polarised, cell with vacuum): 13 min (49 k-points) and 15 min (35 k-points) on 16 vCPUs (AMD EPYC).", "r²SCAN relaxation in a fixed cell, 2 runs (40 atoms, spin-polarised, cell with vacuum): 45 min (49 k-points, 6 steps) and 62 min (35 k-points, 7 steps) on 32 vCPUs (AMD EPYC).", "r²SCAN single point, with its SCF unconverged, 2 runs (40 atoms, spin-polarised, cell with vacuum): 22 min (100 k-points) and 28 min (70 k-points) on 16 vCPUs (AMD EPYC).", "r²SCAN single point, 2 runs (40 atoms, spin-polarised, cell with vacuum): 29 min (100 k-points) and 43 min (70 k-points) on 32 vCPUs.", "r²SCAN single point, 5 runs (spin-polarised): from 33 s (20 atoms, 800 k-points) to 13 min (60 atoms, 60 k-points, cell with vacuum) on 16 vCPUs (AMD EPYC), summing to 26 min.", "r²SCAN relaxation in a fixed cell, 2 runs (60 atoms, 28 k-points, spin-polarised, cell with vacuum, 7 steps): 6.6 to 7.1 min each on 16 vCPUs (AMD EPYC).", "Together these used 130 vCPU-hours.", "These runs were for 4 cuts of its faces together."]}}